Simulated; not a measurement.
{"formula": "Gd2ZrO5", "space_group": "Cmcm", "property": "surface energy and band edges", "of": {"face": "(1 1 0)", "termination": "2 O, with O at 0.08 Å beneath it as cut"}, "method": {"name": "r²SCAN on a slab, with HSE06 for the band edges that are marked so", "program": "dft", "known_error": "Magnets with a gap are untested, and on ten faces of other crystals ionisation energies were on average 0.8 eV too low in r²SCAN and 0.4 eV off in HSE06, and up to 1.7 and 1.1 too low."}, "notes": ["The slab was started in the crystal's magnetic order, and no other was tried at the face.", "The band edges are the crystal's own, and leave out the face's states in the gap.", "The moments are sizes, for each element's outermost atoms, however deep those lie. Each is within a sphere whose radius is about 0.4 of its atom's shortest bond, so a change in that bond at the face changes the value by that alone.", "The cut breaks 6.0 Gd–O (2.24 Å) and 3.0 Zr–O (2.17 Å) bonds per nm², for the two new faces together.", "The slab's atoms weren't shaken in DFT, so any distortion that orders the orbitals at the face may have been missed. In our tests with a U on six faces whose ions have a choice of orbitals, shaking lowered two surface energies, by 12 and 23%.", "The slab is bare and stoichiometric. A learned potential (PET-OMat, with Tb for Gd) chose its cut and starting positions, from which r²SCAN relaxed it, with its middle held. A reconstruction may have been missed.", "The remaining notes are on the crystal's structure and ground state.", "The gap in r²SCAN is typically 20 to 30% too narrow, by our tests.", "r²SCAN can choose the wrong magnetic order, or give one to a crystal that really has none."], "caution": "Some of these results are doubtful; see the notes after them.", "structure": {"cell": {"a": 4.135, "b": 11.406, "c": 10.972}, "sites": [["Gd", "8f", 0, 0.1397, 0.0674], ["Zr", "4c", 0, 0.8252, 0.25], ["O", "4c", 0, 0.2671, 0.25], ["O", "8f", 0, 0.049, 0.6193], ["O", "8f", 0, 0.2884, 0.5883]], "relaxed_in": "r²SCAN", "starting_structure": "a calculated one, made by putting other elements into a structure from the Materials Project or the Crystallography Open Database and relaxing it with the learned potential PET-OMat", "slab": {"atoms": 80, "thickness_A": 19.4, "surface_cell": {"a": 6.07, "b": 10.97, "gamma": 90.0}}}, "values": {"surface_energy_J_per_m2": 0.81, "ionisation_energy_eV": 5.84, "electron_affinity_eV": 1.55, "ionisation_energy_hse06_eV": 6.62, "electron_affinity_hse06_eV": 1.13, "gap_at_face_eV": 4.07, "filled_surface_states_above_valence_top_eV": 0.22, "tensile_surface_stress_averaged_over_directions_N_per_m": 1.0, "outer_atoms_move_out_from_slab_middle_A": {"O": -0.03}, "moment_within_spheres_of_topmost_atoms_μB": {"Gd": 6.81}, "their_moment_within_spheres_in_the_crystal_μB": {"Gd": 6.83}}, "ground_state": {"method": "r²SCAN", "program": "dft", "energy_above_hull_meV_per_atom": 54, "magnetic_order": "antiferromagnetic"}, "notes_on_the_results": {"notes": ["The surface stress isn't converged with thickness: a thinner slab gives 0.8 N/m."]}, "run_times": {"this_property": ["The learned potential PET-OMat, first guess at the structure, which DFT may not use (16 atoms): 8 s on 4 vCPUs (Intel Xeon).", "The learned potential PET-OMat, screening and relaxations of candidate slabs, 3 runs (at most 96 atoms): from 32 s (1 face) to 3.9 min (15 faces) on 16 vCPUs, summing to 5.7 min.", "r²SCAN relaxation in a fixed cell (48 atoms, 6 k-points, spin-polarised, cell with vacuum, 7 steps): 3.5 min on 4 vCPUs (AMD EPYC 9R45).", "r²SCAN single point, 3 runs (spin-polarised): from 52 s (16 atoms, 48 k-points) to 3.8 min (48 atoms, 8 k-points, cell with vacuum) on 4 vCPUs (Intel Xeon), summing to 5.5 min.", "r²SCAN relaxation in a fixed cell, 5 runs (spin-polarised, cell with vacuum): from 24 s (16 atoms, 16 k-points, 6 steps) to 4.8 min (128 atoms, 4 k-points, 7 steps) on 16 vCPUs (AMD EPYC), summing to 10 min.", "r²SCAN single point, 6 runs (spin-polarised, cell with vacuum): from 27 s (48 atoms, 4 k-points) to 2.1 min (128 atoms, 4 k-points) on 16 vCPUs (AMD EPYC), summing to 7.0 min.", "r²SCAN single point, 3 runs (16 atoms, spin-polarised): from 24 s (9 k-points, cell with vacuum) to 43 s (25 k-points, cell with vacuum) on 4 vCPUs (AMD EPYC), summing to 93 s.", "r²SCAN single point with band energies, 3 runs (spin-polarised, cell with vacuum): from 95 s (32 atoms, 25 k-points, bands at 32 k-points) to 7.3 min (128 atoms, 4 k-points, bands at 12 k-points) on 16 vCPUs (AMD EPYC), summing to 12 min.", "r²SCAN single point with band energies (16 atoms, 24 k-points, bands at 1 k-point, spin-polarised): 20 s on 4 vCPUs (AMD EPYC).", "HSE06 single point with band energies (16 atoms, 24 k-points, bands at 1 k-point, spin-polarised): 47 s on 16 vCPUs (AMD EPYC).", "HSE06 single point, 3 runs (spin-polarised, cell with vacuum): from 46 s (16 atoms, 9 k-points) to 8.4 min (80 atoms, 4 k-points) on 16 vCPUs (AMD EPYC), summing to 11 min.", "Together these used 13 vCPU-hours.", "These runs were for 3 cuts of its faces together."]}}